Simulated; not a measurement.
{"formula": "CdSnAs2", "space_group": "I-42d", "property": "band gap", "method": {"name": "HSE06, without phonons or spin–orbit coupling, but for the values that name the coupling", "program": "dft"}, "notes": ["The change that spin–orbit coupling makes to the gap is from HSE06 made self-consistent with it.", "In our tests on 16 gaps under 4 eV, HSE06 with the coupling was 0.2 eV narrower than measured on average, and it can be 1 eV narrower in an ionic crystal."], "caution": "Some of these results are doubtful; see the notes after them.", "structure": {"cell": {"a": 6.115, "c": 11.967}, "sites": [["Cd", "4a", 0, 0, 0], ["Sn", "4b", 0, 0, 0.5], ["As", "8d", 0.2541, 0.25, 0.125]], "relaxed_in": "r²SCAN+rVV10", "starting_structure": "a calculated one from the Materials Project"}, "values": {"band_gap_eV": 0.28, "gap_type": "direct", "valence_top_at": "Γ", "conduction_bottom_at": "Γ", "least_direct_gap_eV": 0.28, "band_gap_with_spin_orbit_eV": 0.19, "least_direct_gap_with_spin_orbit_eV": 0.19}, "measured": ["The measured band gap is 0.26 eV, at an unstated temperature, from conductivity and the Hall effect, on a polycrystal, taken here to be of the form with space group I-42d (Matyáš and Höschl, Czechoslovak Journal of Physics, 1962).", "A measured gap includes the effects of vibrations and of spin–orbit coupling, which usually narrow it, and an optical one is lower again by the exciton's binding. Where the gap is indirect, a value that isn't said to be direct or indirect may be the lowest direct gap.", "Measured: band gap 0.26 eV (chalcopyrite).", "Measured: band gap 0.26 eV.", "Measured: band gap 0.27 eV (300 K, reflectance spectra).", "Measured: band gap 0.26 eV (chalcopyrite, 298 K)."], "ground_state": {"method": "r²SCAN+rVV10", "program": "dft", "energy_above_hull_meV_per_atom": 0, "band_gap_eV": 0.0, "band_gap_with_spin_orbit_eV": 0.0, "magnetic_order": "none"}, "notes_on_the_results": {"notes": ["In so narrow a gap the coupling may have inverted the bands, which this calculation doesn't check.", "The remaining notes are on the crystal's structure and ground state.", "The ground state's bands, in r²SCAN+rVV10, touch or overlap only slightly, and that functional can close a real gap."], "on_the_method": {"known_error": "In our tests on 27 semiconductors to which it gave under 1 eV, HSE06 missed the measured gap by 0.2 eV on average."}}, "run_times": {"this_property": ["HSE06 single point with band energies, 4 runs (8 atoms, 75 k-points): from 40 s to 1.7 min (both of those: bands at 3 k-points) on 16 vCPUs, summing to 4.4 min.", "HSE06+SOC single point with band energies, 4 runs (8 atoms, 75 k-points): from 2.7 min (bands at 3 k-points) to 4.4 min (bands at 1 k-point) on 32 vCPUs, summing to 14 min.", "Together these used 8.7 vCPU-hours."]}}